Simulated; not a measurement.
{"formula": "Pt4CuZnAl2", "space_group": "R-3m", "property": "relaxed structure and formation energy", "method": {"name": "r²SCAN", "program": "our DFT code", "known_error": "On alloys and other crystals with few anions or none in our tests, it missed measured formation enthalpies by 0.05 eV per atom and volumes by 1.5% on average. Its competing phases and elements may have used any of our builds. Put on one zero, their energies agreed within 0.13 meV per atom in nine of ten, but about one magnetic run in fifty ended in another state."}, "notes": ["A learned potential took the relaxation's first steps, and DFT finished it. No distortion of lower symmetry was looked for, except any that an order of spins or orbitals brings, so the crystal may be unstable against one.", "The values with spin–orbit coupling rest on a further run, with no atom moved. All the others leave it out. In our tests on six compounds, our DFT code and VASP differed by 0.01 eV per atom on average in the coupling's effect on the formation energy.", "The hull is built from a list of measured and predicted phases of these elements, in the same method. Most of those were relaxed by a learned potential and then loosely by DFT, which in a few left the potential's cell as it was.", "In our tests the cohesive energies of 22 transition metals missed by 0.4 eV per atom on average, and a compound carries its elements' errors in proportion.", "The states at the Fermi level are averaged over about 0.1 eV.", "A label such as Pt1 counts that element's sites, in the structure's order.", "The formation energy is relative to fcc Pt, fcc Cu, hcp Zn and fcc Al.", "Our list of phases has no other structure of this formula, so none was compared."], "values": {"formation_energy_eV_per_atom": -0.758, "energy_above_hull_meV_per_atom": 59, "cohesive_energy_eV_per_atom": 5.17, "band_gap_eV": 0.0, "states_at_fermi_level_per_eV_per_atom": 0.41, "unenhanced_sommerfeld_coefficient_mJ_per_K2_per_mol_of_atoms": 0.98, "density_g_per_cm3": 14.27, "volume_Å3_per_atom": 14.01, "magnetic_order": "none", "formation_energy_with_spin_orbit_eV_per_atom": -0.723, "band_gap_with_spin_orbit_eV": 0.0, "states_at_fermi_level_with_spin_orbit_per_eV_per_atom": 0.43, "dimensions_of_bonding": 3, "is_polar": false, "nearest_neighbours_Å": {"Pt–Al": 2.61, "Pt–Zn": 2.61, "Pt–Cu": 2.64}, "neighbours": {"Pt1": "3 Zn at 2.63 Å, 1 Cu at 2.64 Å, 4 Al (3 at 2.65 and 1 at 2.67 Å) and 6 Pt (3 at 3.02 and 3 at 3.03 Å)", "Pt2": "4 Al at 2.61 Å, 1 Zn at 2.61 Å, 3 Cu at 2.64 Å and 6 Pt (3 at 3.03 and 3 at 3.06 Å)", "Cu": "8 Pt at 2.64 Å and 6 Al at 3.01 Å", "Zn": "8 Pt (2 at 2.61 and 6 at 2.63 Å) and 6 Al at 3.06 Å", "Al": "8 Pt (4 at 2.61, 3 at 2.65 and 1 at 2.67 Å), 3 Cu at 3.01 Å and 3 Zn at 3.06 Å"}, "lowest_mixture_of_other_formulas": [{"formula": "Pt2CuAl", "space_group": "I4/mmm", "share_of_atoms": 0.5, "formation_energy_eV_per_atom": -0.758, "structure_is_from": "Alexandria"}, {"formula": "Pt6Zn5Al", "space_group": "Immm", "share_of_atoms": 0.3, "formation_energy_eV_per_atom": -0.721, "structure_is_from": "Alexandria"}, {"formula": "PtAl", "space_group": "P2_13", "share_of_atoms": 0.2, "formation_energy_eV_per_atom": -1.11, "structure_is_from": "the Materials Project"}], "energy_above_that_mixture_meV_per_atom": 59}, "structure": {"cell": {"a": 4.294, "c": 21.062}, "sites": [["Pt", "6c", 0, 0, 0.1255], ["Pt", "6c", 0, 0, 0.3758], ["Cu", "3a", 0, 0, 0], ["Zn", "3b", 0, 0, 0.5], ["Al", "6c", 0, 0, 0.2522]], "relaxed_in": "r²SCAN", "before_relaxation": {"source": "a calculated one from the Alexandria database", "space_group": "R-3m", "cell": {"a": 4.338, "c": 21.272}, "sites": [["Pt", "6c", 0, 0, 0.1257], ["Pt", "6c", 0, 0, 0.3759], ["Cu", "3a", 0, 0, 0], ["Zn", "3b", 0, 0, 0.5], ["Al", "6c", 0, 0, 0.2524]]}}, "notes_on_the_results": {"notes": ["No lower state came from starting with parallel spins."]}, "run_times": {"relaxation_and_ground_state": ["The learned potential PET-MAD, first guess at the structure, which DFT may not use (8 atoms): 10 s on 4 vCPUs (AMD EPYC).", "Our DFT code, r²SCAN single point, 5 runs (8 atoms): from 9 s (256 k-points, light settings) to 17 s (864 k-points) on 4 vCPUs (AMD EPYC), summing to 61 s.", "Our DFT code, r²SCAN relaxation (8 atoms, 392 k-points, 5 steps): 20 s on 4 vCPUs (AMD EPYC).", "Our DFT code, r²SCAN single point with band energies (8 atoms, 500 k-points, bands at 213 k-points): 6 s on 16 vCPUs (AMD EPYC).", "Our DFT code, r²SCAN single point with density of states (8 atoms, 196 k-points, 1,568-point k-mesh for the density of states): 20 s on 4 vCPUs (AMD EPYC).", "Our DFT code, r²SCAN+SOC single point with density of states (8 atoms, 196 k-points, 1,568-point k-mesh for the density of states): 18 s on 16 vCPUs (AMD EPYC).", "Together these used 14 vCPU-minutes."]}}